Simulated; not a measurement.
{"formula": "YPd2Sn4", "space_group": "Pnma", "property": "orbital make-up of the electronic states", "method": {"name": "r²SCAN, with Löwdin's projections of the states", "program": "our DFT code", "known_error": "In our tests on 61 crystals, our DFT code and VASP agreed within 0.05 eV on a centre and 1 point on a share nine times in ten, but another choice of orbitals often changes a share by 10 to 60% of itself, and typically moves a centre by 0.1 eV, or by 0.3 for an early metal's d and 0.7 for a metal's p."}, "notes": ["Our DFT code projects the states on free atoms' orbitals, made orthogonal by Löwdin's method, and our own script averages over energy, so counts and shares are approximate.", "A shell's centre is the mean energy of the middle 80% of its filled states, over all its element's atoms, and its marks are the means around their 10% and 90% points. Its count includes its share of the bonds, so a formally empty shell has one too.", "Energies are from the Fermi level, and states are counted down to −12 eV, or −17 for Y 4d, Sn 5s and Sn 5p. A shell may have gaps between its marks, so its centre is a mean and needn't be a level. Weight in a distant band can pull a mark far out, and the centre too.", "Densities of states are of both spins, and are converged to about 5%, except beside narrow peaks and in dips. Those at the Fermi level are averaged over about 0.1 eV, so beside a steep edge they take in its tail.", "The rest of the states lies in shells that aren't named, such as most elements' outer s, or in no orbital, as between the atoms. Most metals' empty p shells aren't projected on, so their neighbours' counts and shares take in part of that weight.", "The d shell of Y is wide enough to take in part of the neighbours' states, so its weight in the filled states and at the Fermi level can be too high.", "These states are calculated without spin–orbit coupling, which would split Sn 5p."], "values": {"filled_shells": {"Y 4d": {"electrons_per_atom": 2.1, "centre_eV": -2.88, "lower_mark_eV": -7.8, "upper_mark_eV": -0.5}, "Pd 4d": {"electrons_per_atom": 9.3, "centre_eV": -3.83, "lower_mark_eV": -5.3, "upper_mark_eV": -2.3}, "Sn 5s": {"electrons_per_atom": 1.5, "centre_eV": -7.49, "lower_mark_eV": -10.1, "upper_mark_eV": -1.8}, "Sn 5p": {"electrons_per_atom": 2.6, "centre_eV": -3.55, "lower_mark_eV": -7.5, "upper_mark_eV": -0.9}}, "states_at_the_fermi_level_per_eV_per_atom": 0.35, "mean_states_per_eV_per_atom_in_ranges_from_the_fermi_level": {"−1.5 to 0 eV": 0.38, "−0.3 to 0 eV": 0.31, "0 to 0.3 eV": 0.37, "0 to 1.5 eV": 0.52}, "shares_at_the_fermi_level_percent": {"Sn 5p": 41, "Y 4d": 23, "Sn 5s": 15, "Pd 4d": 15, "the rest": 6}, "states_at_the_fermi_level_per_eV_per_atom_of_its_element": {"Y 4d": 0.56, "Pd 4d": 0.18, "Sn 5s": 0.09, "Sn 5p": 0.25}}, "structure": {"cell": {"a": 19.004, "b": 4.378, "c": 7.518}, "sites": [["Y", "4c", 0.1438, 0.25, 0.0363], ["Pd", "4c", 0.2153, 0.25, 0.5521], ["Pd", "4c", 0.4597, 0.25, 0.7438], ["Sn", "4c", 0.0654, 0.25, 0.4888], ["Sn", "4c", 0.3066, 0.25, 0.2576], ["Sn", "4c", 0.3181, 0.25, 0.8332], ["Sn", "4c", 0.4672, 0.25, 0.3731]], "relaxed_in": "r²SCAN", "starting_structure": "a calculated one from the Alexandria database"}, "ground_state": {"method": "r²SCAN", "program": "our DFT code", "energy_above_hull_meV_per_atom": 52, "magnetic_order": "none"}, "notes_on_the_results": {"notes": ["Within 1.5 eV of the Fermi level the density of states, per eV and atom and averaged over about 0.1 eV, is highest (0.62) at +0.80 eV. Within 1.5 eV of the Fermi level it is lowest (0.31) at −0.15 eV."]}, "run_times": {"this_property": ["Our DFT code, r²SCAN single point with density of states (28 atoms, 120 k-points, 540-point k-mesh for the density of states): 3.7 min on 16 vCPUs (Intel Xeon)."]}}